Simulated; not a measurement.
{"formula": "PtAlTaO6", "space_group": "P4_2nm", "property": "elastic stiffness", "method": {"name": "r²SCAN, from the stresses under strains of about 1% with the atoms relaxed, at 0 K", "program": "dft", "known_error": "In our tests of r²SCAN on semiconductors and insulators without moments, the bulk modulus was typically 6% from the measured one (167 crystals), and the shear modulus 4%, mostly too high (57)."}, "notes": ["The constants are the independent ones, in Voigt's notation, with x along a and y in the plane of a and b.", "The first three moduli are a polycrystal's, as Hill's means of Reuss's and Voigt's bounds, and they give the sound speeds and the Debye temperature. The hydrostatic bulk modulus is a single crystal's, in the limit of zero pressure. The minimum conductivity is Cahill's estimate of what vibrations alone would carry in the same solid fully disordered, at high temperature, and isn't the crystal's.", "An elastically stable crystal can still have unstable vibrations.", "The values leave out spin–orbit coupling.", "The remaining notes are on the crystal's structure and ground state.", "In our tests on compounds of Rh, Ir, Pd, Pt or Au with oxygen or a halogen, the gap in r²SCAN was typically 30 to 50% narrower than HSE06's, which may itself be too wide."], "caution": "Some of these results are doubtful; see the notes after them.", "structure": {"cell": {"a": 4.58, "c": 9.005}, "sites": [["Pt", "2a", 0, 0, 0], ["Al", "2a", 0, 0, 0.334], ["Ta", "2a", 0, 0, 0.6698], ["O", "4c", 0.1902, 0.1902, 0.4968], ["O", "4c", 0.1906, 0.1906, 0.1745], ["O", "4c", 0.2064, 0.2064, 0.8287]], "relaxed_in": "r²SCAN", "starting_structure": "a calculated one from the Alexandria database"}, "values": {"bulk_modulus_GPa": 248, "shear_modulus_GPa": 111, "young_modulus_GPa": 289, "poisson_ratio": 0.31, "elastically_stable": true, "elastic_constants_GPa": {"C11": 317, "C12": 235, "C13": 167, "C33": 465, "C44": 115, "C66": 231}, "density_g_per_cm3": 8.77, "hydrostatic_bulk_modulus_GPa": 247, "bulk_modulus_bounds_GPa": [247, 249], "shear_modulus_bounds_GPa": [93.8, 128], "universal_anisotropy_index": 1.8, "bulk_over_shear_modulus": 2.24, "young_moduli_along_x_y_z_GPa": [139, 139, 364], "linear_compressibilities_along_x_y_z_per_TPa": [1.48, 1.48, 1.09], "longitudinal_sound_speed_km_per_s": 6.71, "transverse_sound_speed_km_per_s": 3.55, "mean_sound_speed_km_per_s": 3.97, "debye_temperature_K": 540, "minimum_lattice_thermal_conductivity_W_per_m_K": 1.6}, "ground_state": {"method": "r²SCAN", "program": "dft", "energy_above_hull_meV_per_atom": 28, "magnetic_order": "none"}, "notes_on_the_results": {"notes": ["The crystal is so anisotropic that its polycrystal's shear modulus, and what follows from that, is only a rough guide."]}, "run_times": {"this_property": ["r²SCAN relaxation in a fixed cell for the elastic constants, 4 runs (18 atoms, 100 k-points, 6 steps): 11 to 22 s each on 16 vCPUs (AMD EPYC), summing to 62 s.", "r²SCAN relaxation in a fixed cell for the elastic constants (18 atoms, 100 k-points, 4 steps): 23 s on 4 vCPUs (AMD EPYC).", "Together these used 18 vCPU-minutes."]}}